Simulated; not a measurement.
{"formula": "CdCr2S4", "space_group": "Fd-3m", "property": "relaxed structure and ground state", "method": {"name": "AM05", "program": "VASP 6.6.1", "in_general": "The crystal is relaxed with density functional theory in VASP, a plane-wave PAW code, using AM05, a GGA functional, with spin. DFT starts from a learned potential's guess (PET-MAD or PET-OMat) where that lies near the starting structure, and from the starting structure too where the guess goes far. A few collinear magnetic orders are tried wherever a moment survives, and the relaxation keeps the starting symmetry unless such an order lowers it. All this is at 0 K, for perfectly ordered crystals, without zero-point energy, spin–orbit coupling, a Hubbard U or long-range dispersion forces. VASP gives the energies, forces and stresses, and our own optimiser moves the atoms and the cell, with the stress corrected for the finite cutoff."}, "structure": {"origin_choice": 2, "cell": {"a": 10.166}, "sites": [["Cd", "8a", 0.125, 0.125, 0.125], ["Cr", "16d", 0.5, 0.5, 0.5], ["S", "32e", 0.2661, 0.2661, 0.2661]], "relaxed_in": "AM05", "starting_structure": "a measured one from the Crystallography Open Database", "before_relaxation": {"space_group": "Fd-3m", "origin_choice": 2, "cell": {"a": 10.217}, "sites": [["Cd", "8a", 0.125, 0.125, 0.125], ["Cr", "16d", 0.5, 0.5, 0.5], ["S", "32e", 0.2643, 0.2643, 0.2643]]}}, "values": {"volume_Å3_per_atom": 18.76, "density_g_per_cm3": 4.36, "band_gap_eV": 0.15, "least_direct_gap_eV": 0.58, "magnetic_order": "ferromagnetic", "net_spin_moment_μB_per_formula_unit": 6.0, "largest_atomic_spin_moment_μB": 2.68}, "measured": ["Measured at an unlisted temperature: a = 10.217 Å (Physik (Berlin) 180, 244, 1992; COD 1541138). The relaxed volume is 1.5% smaller. In the measured cell, the relaxed fractional coordinates put every atom within 0.04 Å of its measured place."], "notes_on_the_results": {"notes": ["Relaxed CdCr₂S₄: space group Fd-3m, 14 atoms in the primitive cell, 18.76 Å³ per atom, 4.36 g/cm³", "Neighbours: Cd has 4 S at 2.48 Å [CdS₄ tetrahedron]. Cr has 6 S at 2.39 Å [CrS₆ octahedron, angles 82 to 98°]. S has 3 Cr at 2.39 Å and 1 Cd at 2.48 Å. The shortest Cr–Cr distance is 3.59 Å.", "Elemental S couldn't be calculated in AM05, so there is no formation energy.", "Magnetism: ferromagnetic, with a net moment of 6.00 μB per formula unit (μ₀M = 0.532 T). The moments within atomic spheres, whose radii are about 0.4 of each atom's shortest bond and so grow with it, are Cr 2.68, S −0.05 μB.", "This is the lowest state found from six collinear starts. On the structure relaxed from parallel spins, rougher runs with fewer k-points give the states these energies in meV per Cr, by the share of Cr–Cr pairs that are opposed: parallel, 0; 1/4 at 3.59 Å and half at 6.23 Å, +8.2; 1/3 at 3.59 Å and 2/3 at 6.23 Å, +9.7; 2/3 at 3.59 Å and 1/3 at 6.23 Å, +39. With each relaxed and with the full k-points, the best other state lies 6.1 meV per Cr higher. The gap depends on that small lead: on the k-points of the final runs in AM05, the opposed order at +6.1 meV per Cr has a gap about 0.7 eV wider than this one's. The list leaves out further states, from +54 up.", "Band gap (AM05): 0.15 eV, from the top of the valence bands at a point near k = (0.65, 0.65, 0) in the majority spin to the bottom of the conduction bands at Γ in the other. The least direct gap within one spin is 0.58 eV, at Γ. Here k is in the reciprocal axes of the conventional cell."]}, "run_times": {"this_calculation": ["VASP, AM05 single point, 6 runs (14 atoms): from 33 s (16 k-points, spin-polarised, light settings) to 2.4 min (128 k-points, spin-polarised) on 16 vCPUs (AMD EPYC), summing to 7.7 min.", "VASP, AM05 single point, 4 runs (28 atoms, spin-polarised): from 2.7 min (32 k-points, light settings) to 5.4 min (64 k-points) on 32 vCPUs, summing to 15 min.", "The learned potential PET-OMat, finite-difference Hessian to precondition DFT's relaxation, 2 runs: 9 s (14 atoms) and 16 s (28 atoms) on 4 vCPUs.", "VASP, AM05 relaxation (14 atoms, 4×4×4 k-mesh, spin-polarised, 3 steps): 3.1 min on 16 vCPUs (AMD EPYC).", "VASP, AM05 relaxation (28 atoms, 25 k-points, spin-polarised, 4 steps): 12 min on 32 vCPUs (AMD EPYC).", "VASP, AM05 single point with band energies (14 atoms, 128 k-points, bands at 44 k-points, spin-polarised): 5.6 min on 16 vCPUs (Intel Xeon).", "Together these used 19 vCPU-hours."]}}